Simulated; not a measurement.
{"formula": "C14H16N2OS", "space_group": "P2_1", "property": "orbital make-up of the electronic states", "method": {"name": "r²SCAN+rVV10, with Löwdin's projections of the states", "program": "our DFT code", "known_error": "In our tests on 61 crystals, our DFT code and VASP agreed within 0.05 eV on a centre and 1 point on a share nine times in ten, but another choice of orbitals often changes a share by 10 to 60% of itself, and typically moves a centre by 0.1 eV, or by 0.3 for an early metal's d and 0.7 for a metal's p."}, "notes": ["Our DFT code projects the states on free atoms' orbitals, made orthogonal by Löwdin's method, and our own script averages over energy, so counts and shares are approximate.", "A shell's centre is the mean energy of the middle 80% of its filled states, over all its element's atoms, and its marks are the means around their 10% and 90% points. Its count includes its share of the bonds, so a formally empty shell has one too.", "What a shell has below the lowest energy that is counted, as in the 2s bands of N, O and F, is left out, so its count can be short.", "Energies are from the valence-band top, and states are counted down to −12 eV. A shell may have gaps between its marks, so its centre is a mean and needn't be a level. Weight in a distant band can pull a mark far out, and the centre too.", "The shares of the highest filled and the lowest empty state are means over any states that are degenerate with them. Those within 0.3 eV can differ, since a flatter band nearby can outweigh that state.", "The rest of the states lies in shells that aren't named, such as most elements' outer s, or in no orbital, as between the atoms.", "The remaining notes are on the crystal's structure and ground state.", "In a crystal of molecules, the gap in r²SCAN+rVV10 was typically 35 to 45% narrower than by G₀W₀ in our tests."], "structure": {"cell": {"a": 8.761, "b": 7.547, "c": 10.435, "beta": 110.31}, "sites": [["C", "2a", 0.0019, 0, 0.2086], ["C", "2a", 0.0313, 0.6713, 0.8416], ["C", "2a", 0.0271, 0.452, 0.6732], ["C", "2a", 0.0936, 0.7963, 0.7745], ["C", "2a", 0.0908, 0.5754, 0.6063], ["C", "2a", 0.1319, 0.9792, 0.8344], ["C", "2a", 0.1235, 0.7474, 0.6568], ["C", "2a", 0.2651, 0.5923, 0.2099], ["C", "2a", 0.281, 0.9813, 0.9636], ["C", "2a", 0.3317, 0.1641, 0.0254], ["C", "2a", 0.3225, 0.1848, 0.5834], ["C", "2a", 0.3716, 0.2371, 0.4782], ["C", "2a", 0.4148, 0.6437, 0.3149], ["C", "2a", 0.4731, 0.15, 0.1603], ["H", "2a", -0.0079, 0.2085, 0.0668], ["H", "2a", -0.0021, 0.3188, 0.6334], ["H", "2a", 0.0501, 0.904, 0.1554], ["H", "2a", 0.1147, 0.538, 0.5145], ["H", "2a", 0.147, 0.0723, 0.7593], ["H", "2a", 0.174, 0.8438, 0.6054], ["H", "2a", 0.197, 0.1831, 0.5776], ["H", "2a", 0.2283, 0.2294, 0.0415], ["H", "2a", 0.2675, 0.5664, 0.1078], ["H", "2a", 0.2577, 0.8939, 0.0388], ["H", "2a", 0.2968, 0.2823, 0.3779], ["H", "2a", 0.3651, 0.2459, 0.9524], ["H", "2a", 0.3809, 0.9214, 0.9387], ["H", "2a", 0.4406, 0.0658, 0.2323], ["H", "2a", 0.4199, 0.5907, 0.8539], ["H", "2a", 0.5095, 0.2794, 0.2082], ["O", "2a", 0.0011, 0.5414, 0.125], ["N", "2a", 0.135, 0.578, 0.2394], ["N", "2a", 0.4423, 0.1327, 0.6998], ["S", "2a", 0.4218, 0.7222, 0.4733]], "relaxed_in": "r²SCAN+rVV10", "starting_structure": "a measured one from the Crystallography Open Database"}, "values": {"filled_shells": {"C 2p": {"electrons_per_atom": 2.9, "centre_eV": -4.57, "lower_mark_eV": -9.1, "upper_mark_eV": -1.0}, "H 1s": {"electrons_per_atom": 0.7, "centre_eV": -5.24, "lower_mark_eV": -9.7, "upper_mark_eV": -2.4}, "O 2p": {"electrons_per_atom": 4.2, "centre_eV": -4.59, "lower_mark_eV": -9.0, "upper_mark_eV": -0.7}, "N 2p": {"electrons_per_atom": 3.3, "centre_eV": -3.73, "lower_mark_eV": -8.5, "upper_mark_eV": -1.1}, "S 3p": {"electrons_per_atom": 3.8, "centre_eV": -3.4, "lower_mark_eV": -7.6, "upper_mark_eV": -1.3}}, "shares_within_0.3_eV_of_the_valence_band_top_percent": {"C 2p": 55, "O 2p": 20, "N 2p": 16, "S 3p": 7, "H 1s": 1, "the rest": 1}, "shares_within_0.3_eV_of_the_conduction_band_bottom_percent": {"C 2p": 41, "N 2p": 37, "S 3p": 12, "O 2p": 5, "H 1s": 1, "the rest": 4}, "shares_of_the_highest_filled_state_percent": {"C 2p": 58, "O 2p": 16, "N 2p": 16, "S 3p": 8, "H 1s": 1, "the rest": 1}, "shares_of_the_lowest_empty_state_percent": {"C 2p": 41, "N 2p": 37, "S 3p": 11, "O 2p": 5, "H 1s": 1, "the rest": 4}}, "ground_state": {"method": "r²SCAN+rVV10", "program": "our DFT code", "energy_above_hull_meV_per_atom": 235, "magnetic_order": "none"}, "notes_on_the_results": {"notes": ["The remaining notes are on the crystal's structure and ground state.", "Its volume ends 8% smaller than in the measured structure from which it began. The calculation leaves out thermal and zero-point expansion."]}, "run_times": {"this_property": ["Our DFT code, r²SCAN+rVV10 single point with density of states (68 atoms, 36 k-points, 336-point k-mesh for the density of states): 3.2 min on 16 vCPUs (AMD EPYC)."]}}